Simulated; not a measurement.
{"material": "amorphous HfSiO₄", "defect": "interstitial Ag", "method": "These results are calculated by density functional theory, in the hybrid HSE06 unless a key names another functional. The film is modelled by 6 periodic cells, with no surface, which were chosen from 8 for a low energy, a wide gap and few dangling bonds. First the learned potential PET-MAD-S 1.6 quenched them from the melt at about 70 K/ps, with springs to keep hot anions from pairing. r²SCAN then aged each by keeping whichever of over 100 local disturbances lowered it, and r²SCAN+rVV10 relaxed it to zero stress. Plain r²SCAN then relaxed its atoms once more. Each site is a random hollow of a cell. The film only relaxes about the defect, and isn't melted or annealed with it, so an impurity that was there during growth may be bonded otherwise. The search can move the defect by a bond or more, and to another place at each charge. Our plane-wave PAW DFT code relaxed each charge at fixed volume and spin, first in r²SCAN (500 eV) from distorted starts and from the neighbouring charges' structures, and then in HSE06 (450 eV) from the best of those, and at some sites also from the bond that two holes make in the cell with nothing added, at Γ. Spin–orbit coupling and zero-point motion are left out. Charged cells have Kumagai and Oba's correction, and vertical levels that of Gake et al., both in our own code, with the film's dielectric constants from perturbation theory in r²SCAN, at Γ in one to three of its cells. A carrier that is trapped away from the defect gets a point charge of its own, even in a neutral cell. Where such a neutral has one pair and no spin, the defect's point charge is shifted by the dipole of the ions' moves. With a distant carrier the correction is rough, and can be off by more than the error stated below.", "known_error": "In our tests, mostly on vacancies, H and main-group guests in oxides and nitrides, a site's thermodynamic level in HSE06 moved by 0.05 eV in VASP at the same structures (root mean square), by 0.2 in a cell four times as large, and by 0.2 with 60% more starts, which moved a mean of six sites by 0.1. Most hardly moved, and a few by 1 eV or more. Those starts moved HSE06's vertical levels by 0.4 eV, and formation energies in both HSE06 and r²SCAN by 0.2, apart from two sites in Si₃N₄. Where we compared them, HSE06's gaps of such cells lay from about 1.5 eV under measured ones (SiO₂ and AlN) to about 1 over (Nb₂O₅), so whether a level near an edge is in a real film's gap isn't settled.", "check_against_measurements": "In HSE06, eleven vertical levels in amorphous oxides were 0.9 eV from measured absorption, photoemission and detrapping energies (root mean square), which misses our bar of 0.6, though an absorption also has the attraction that these leave out. The error in a change was 1.2 eV, against 2.1 for predicting none. HSE06's thermodynamic levels in two silicate glasses failed against redox potentials in melts: under 80% of pairs were in order, and changes were worse than predicting none. A melt compensates each charge and these cells don't, and the errors follow the defect's charge, by about 1 eV for each unit.", "definitions": "A level is the Fermi level at which two relaxed charges are equal in energy, whatever barrier lies between them. A vertical level keeps the atoms of its first charge, and has no attraction between electron and hole. Each method's edges are its own highest filled and lowest empty levels of the same cell with nothing added. They can be tail states, and they and the film's own traps can lie on the miscoordinated atoms that a fast quench leaves. U is the level at which a charge gains an electron less that at which it loses one. It is given only at sites where every carrier is on or beside the defect, and the spin on the Ag changes in both steps with no bond between anions made or broken, so its mean needn't be the difference of the mean levels. A carrier counts as spread if under about half of it lies in a sphere of 15 atoms' volume. So small a cell can't hold a shallow, hydrogen-like state. A state with no unpaired electron is spin-restricted. Each method has its own state of each charge, which is the lowest that it found before any correction, except that one with a spread carrier has to be 0.7 eV lower to count, and one with a carrier trapped elsewhere 0.5 eV. Charges that weren't tried can be lower, as the film itself can trap further carriers. A bond is any contact within 0.45 Å of the covalent radii's sum that no third atom bridges at over 80°. But two cations, or two anions, that have two N or O neighbours in common count as bonded only if they share a filled orbital near the gap. Formation energies have the Fermi level at the method's own valence edge, and exchange atoms with fcc Ag. They leave out what the glass itself gained, where undoing the defect shows a gain. If the Ag held all the change, its formal valence would be the charge. An atom's spin or share is that in its Voronoi cell. Where a state lists contacts between the film's cations, two that have an N or O neighbour in common appear only if they share a filled orbital near the gap. A real bond can be missing from that list.", "charges_tried": ["+3", "+2", "+1", "0", "−1"], "site": "2 of 6", "place_angstrom": [3.51, 10.77, 5.56], "the_host_cells_atoms_by_number_of_bonds_in_r2scan": {"Hf": {"5": 3, "6": 8, "7": 5, "8": 2}, "O": {"2": 35, "3": 32, "4": 5}, "Si": {"4": 18}}, "structure_before_relaxing_made_from_the_r2scan_host": {"lattice_angstrom": [[11.216, -0.168, -0.146], [-0.168, 11.274, -0.493], [-0.139, -0.49, 11.715]], "positions_angstrom": {"Hf1": [1.93, 1.25, 8.39], "Hf2": [2.91, 9.06, 1.54], "Hf3": [10.09, 8.39, 4.92], "Hf4": [0.16, 4.84, 1.02], "Hf5": [9.53, 5.81, 10.0], "Hf6": [2.87, 10.13, 9.76], "Hf7": [6.29, 4.38, 2.33], "Hf8": [3.73, 6.86, 9.02], "Hf9": [10.75, 9.46, 1.72], "Hf10": [5.75, 0.67, 1.84], "Hf11": [1.45, 8.65, 7.02], "Hf12": [9.83, 2.53, 3.53], "Hf13": [9.43, 9.12, 8.58], "Hf14": [6.83, 5.53, 8.17], "Hf15": [1.08, 7.36, 10.75], "Hf16": [6.08, 7.21, 0.32], "Hf17": [0.97, 0.13, 5.03], "Hf18": [6.47, 8.53, 9.3], "O19": [9.74, 5.62, 2.14], "O20": [7.27, 0.01, 6.18], "O21": [1.06, 9.47, 5.3], "O22": [1.35, 10.7, 2.19], "O23": [5.61, 6.73, 10.04], "O24": [9.31, 8.12, 2.23], "O25": [11.22, 6.27, -0.28], "O26": [7.49, 9.39, 7.6], "O27": [4.58, 8.04, 1.12], "O28": [2.6, 1.83, 1.89], "O29": [9.45, 2.21, 8.17], "O30": [4.78, 4.81, 3.42], "O31": [7.71, 4.03, 3.76], "O32": [6.89, 4.81, 6.34], "O33": [3.09, 2.79, 7.92], "O34": [0.94, 1.02, 6.74], "O35": [7.64, 3.45, 0.33], "O36": [2.51, 5.75, 4.5], "O37": [10.19, -0.3, 8.95], "O38": [7.93, 9.89, 9.94], "O39": [8.47, 1.25, 4.09], "O40": [7.17, 4.47, 9.86], "O41": [9.7, 3.88, 11.03], "O42": [3.83, 0.64, 9.33], "O43": [7.16, 6.43, 2.04], "O44": [5.62, 9.14, 5.75], "O45": [0.48, 1.97, 9.48], "O46": [6.55, 2.37, 5.43], "O47": [9.89, 2.95, 1.48], "O48": [4.76, 4.96, 8.35], "O49": [11.25, 4.01, 7.08], "O50": [0.69, 6.78, 6.68], "O51": [2.0, 0.77, -0.49], "O52": [8.05, 7.11, 8.97], "O53": [5.71, 2.35, 10.27], "O54": [11.26, 1.35, 3.76], "O55": [1.95, -0.84, 8.53], "O56": [7.51, 0.28, 1.08], "O57": [3.42, 7.96, 6.87], "O58": [9.55, 10.2, 0.39], "O59": [0.28, 7.05, 3.86], "O60": [8.51, 6.8, -0.02], "O61": [8.97, 4.82, 8.13], "O62": [2.76, 0.8, 4.42], "O63": [4.92, 6.66, 5.15], "O64": [4.0, 4.26, 5.93], "O65": [10.4, 7.92, 9.88], "O66": [4.52, 8.95, 9.31], "O67": [2.79, 6.28, 10.58], "O68": [2.41, 8.95, 11.32], "O69": [0.91, 8.43, 1.08], "O70": [9.02, 3.35, 5.86], "O71": [3.8, 10.9, 1.83], "O72": [0.2, 5.91, 9.16], "O73": [5.77, 7.29, 7.58], "O74": [6.1, 0.27, 3.76], "O75": [1.98, 8.13, 9.0], "O76": [10.45, 9.96, 3.64], "O77": [1.57, 5.7, 2.08], "O78": [9.32, 1.36, 10.7], "O79": [4.89, 0.57, -0.14], "O80": [2.42, 5.34, 7.86], "O81": [9.3, 6.49, 4.73], "O82": [10.82, 4.25, 3.93], "O83": [3.54, 2.85, -0.38], "O84": [6.97, 9.04, -0.13], "O85": [8.25, 8.99, 5.14], "O86": [5.72, 2.57, 1.97], "O87": [-0.79, 8.85, 7.06], "O88": [5.74, 5.06, 0.31], "O89": [2.63, 7.98, 3.17], "O90": [1.11, 3.29, 0.37], "Si91": [7.08, 0.92, 4.85], "Si92": [2.23, 2.15, 0.32], "Si93": [10.29, 5.73, 3.76], "Si94": [9.19, 3.06, 0.0], "Si95": [7.47, 3.69, 5.36], "Si96": [4.91, 7.8, 6.26], "Si97": [8.21, -0.95, 0.35], "Si98": [8.7, 6.79, 1.59], "Si99": [3.6, 4.21, 7.48], "Si100": [6.42, 3.61, 10.97], "Si101": [4.05, 5.35, 4.75], "Si102": [7.13, 9.71, 6.02], "Si103": [10.17, 1.27, 9.29], "Si104": [1.81, 6.64, 3.36], "Si105": [4.61, 1.87, -1.09], "Si106": [2.7, 0.56, 2.85], "Si107": [0.77, 5.55, 7.69], "Si108": [9.69, 3.58, 7.34], "Ag109": [3.51, 10.77, 5.56]}}, "gap_in_hse06_ev": 6.01, "gap_in_r2scan_ev": 4.84, "levels": [{"charges": "+3/+2", "above_valence_edge_in_hse06_ev": -0.25, "below_conduction_edge_in_hse06_ev": 6.26, "above_valence_edge_in_r2scan_ev": -0.66, "notes_on_hse06": ["Here it lies below the valence edge, so charge +3 is at best metastable."]}, {"charges": "+2/+1", "above_valence_edge_in_hse06_ev": 1.11, "below_conduction_edge_in_hse06_ev": 4.9, "above_valence_edge_in_r2scan_ev": 0.52}, {"charges": "+1/0", "above_valence_edge_in_hse06_ev": 4.63, "below_conduction_edge_in_hse06_ev": 1.38, "above_valence_edge_in_r2scan_ev": 3.82}, {"charges": "0/−1", "above_valence_edge_in_hse06_ev": 4.36, "below_conduction_edge_in_hse06_ev": 1.65, "above_valence_edge_in_r2scan_ev": 3.45}, {"charges": "+1/−1", "above_valence_edge_in_hse06_ev": 4.49, "below_conduction_edge_in_hse06_ev": 1.52, "above_valence_edge_in_r2scan_ev": 3.63}], "vertical_levels": [{"from_charge": "+3", "to_charge": "+2", "above_valence_edge_in_hse06_ev": 1.02, "below_conduction_edge_in_hse06_ev": 4.99}, {"from_charge": "+2", "to_charge": "+1", "above_valence_edge_in_hse06_ev": 2.55, "below_conduction_edge_in_hse06_ev": 3.46}, {"from_charge": "+1", "to_charge": "+2", "above_valence_edge_in_hse06_ev": -0.35, "below_conduction_edge_in_hse06_ev": 6.36, "notes_on_hse06": ["Here it lies within the valence band."]}, {"from_charge": "0", "to_charge": "+1", "above_valence_edge_in_hse06_ev": 3.0, "below_conduction_edge_in_hse06_ev": 3.01}, {"from_charge": "0", "to_charge": "−1", "above_valence_edge_in_hse06_ev": 5.77, "below_conduction_edge_in_hse06_ev": 0.24}, {"from_charge": "−1", "to_charge": "0", "above_valence_edge_in_hse06_ev": 2.93, "below_conduction_edge_in_hse06_ev": 3.08}], "u_by_charge_in_hse06_ev": {"+2": 1.36, "+1": 3.52, "0": -0.27}, "states_in_hse06": [{"charge": "+3", "unpaired_electrons": 0, "carriers": "on or beside the defect", "formation_energy_in_r2scan_ev": -1.41, "correction_included_in_hse06_ev": 2.17, "bonds_of_the_added_Ag": "O at 2.00, O at 2.00, O at 2.08, O at 2.20 Å", "other_minima": [{"uncorrected_energy_over_this_in_hse06_ev": -0.39, "unpaired_electrons": 0, "carriers": "some trapped elsewhere in the film"}, {"uncorrected_energy_over_this_in_hse06_ev": -0.37, "unpaired_electrons": 2, "carriers": "some trapped elsewhere in the film"}], "unpaired_electrons_tried_in_either_method": [0, 2], "starts": {"HSE06": 4, "r²SCAN": 24}, "largest_force_ev_per_angstrom": 0.013, "relaxed_positions_of_atoms_that_moved_over_0.15_angstrom": {"Hf2": [3.06, 8.53, 1.03], "Hf3": [9.72, 8.25, 4.85], "Hf5": [9.35, 5.6, 10.04], "Hf8": [3.66, 6.9, 9.17], "Hf10": [5.63, 0.54, 1.74], "Hf12": [9.67, 2.51, 3.58], "Hf13": [9.47, 9.39, 8.39], "Hf15": [0.77, 7.6, 10.62], "Hf16": [6.32, 7.04, 0.24], "O21": [2.28, 9.83, 5.31], "O22": [1.05, 10.91, 2.19], "O24": [9.28, 8.05, 2.54], "O25": [11.16, 6.27, -0.43], "O27": [4.89, 7.87, 1.16], "O28": [2.76, 1.59, 1.66], "O30": [4.8, 4.7, 3.54], "O34": [1.13, 0.97, 6.74], "O36": [2.56, 5.89, 4.4], "O37": [10.26, -0.1, 8.76], "O39": [8.17, 1.17, 3.93], "O40": [7.24, 4.57, 10.02], "O43": [7.22, 6.25, 2.09], "O44": [5.34, 9.28, 5.78], "O45": [0.42, 2.22, 9.4], "O46": [6.39, 2.38, 5.42], "O48": [4.65, 5.05, 8.4], "O49": [11.11, 4.15, 7.07], "O51": [2.02, 1.01, -0.86], "O54": [11.05, 1.3, 4.03], "O56": [7.4, 0.12, 1.11], "O57": [3.44, 7.79, 7.01], "O58": [9.46, 10.07, 0.56], "O60": [8.58, 6.86, 0.14], "O61": [8.8, 4.81, 8.1], "O62": [2.96, 0.59, 4.18], "O64": [3.8, 4.42, 6.02], "O65": [10.48, 8.48, 9.76], "O67": [2.77, 6.75, 10.96], "O68": [2.15, 9.23, 11.27], "O69": [0.77, 8.43, 0.97], "O71": [3.73, 10.53, 1.64], "O72": [-0.1, 6.17, 9.07], "O73": [5.91, 7.34, 7.49], "O74": [5.71, 0.14, 4.0], "O76": [10.81, 9.68, 3.92], "O80": [2.25, 5.35, 8.12], "O81": [9.32, 6.29, 4.77], "O83": [3.65, 2.92, -0.46], "O84": [6.99, 8.96, -0.26], "O85": [7.92, 8.93, 5.09], "O86": [5.72, 2.4, 2.06], "O87": [-0.72, 9.01, 6.79], "O89": [2.56, 8.09, 2.91], "Si91": [6.89, 0.94, 4.86], "Si92": [2.32, 2.21, 0.18], "Si93": [10.39, 5.62, 3.8], "Si98": [8.74, 6.73, 1.76], "Si99": [3.45, 4.29, 7.58], "Si102": [6.96, 9.77, 6.04], "Si103": [10.17, 1.42, 9.26], "Si106": [2.67, 0.27, 2.54], "Si107": [0.65, 5.67, 7.71], "Ag109": [4.0, 10.54, 4.57]}}, {"charge": "+2", "unpaired_electrons": 1, "carriers": "on or beside the defect", "lowest_of_the_charges_tried_at_fermi_levels": "below 1.11 eV", "formation_energy_in_r2scan_ev": -2.08, "correction_included_in_hse06_ev": 1.08, "bonds_of_the_added_Ag": "O at 2.15, O at 2.15, O at 2.23, O at 2.31 Å", "atoms_with_most_spin": [{"atom": "Ag109", "spin": 0.5}, {"atom": "O21", "spin": 0.18, "from_the_added_atom_angstrom": 2.2, "bonds": "Hf at 2.02, Ag at 2.15, Hf at 2.20 Å"}, {"atom": "O62", "spin": 0.16, "from_the_added_atom_angstrom": 2.1, "bonds": "Si at 1.65, Hf at 2.09, Ag at 2.15 Å"}], "unpaired_electrons_tried_in_either_method": [1], "starts": {"HSE06": 1, "r²SCAN": 12}, "largest_force_ev_per_angstrom": 0.024, "relaxed_positions_of_atoms_that_moved_over_0.15_angstrom": {"Hf2": [3.05, 8.63, 1.05], "Hf3": [9.76, 8.27, 4.84], "Hf5": [9.36, 5.63, 10.05], "Hf8": [3.67, 6.92, 9.18], "Hf10": [5.62, 0.58, 1.77], "Hf13": [9.49, 9.41, 8.39], "Hf15": [0.8, 7.63, 10.62], "Hf16": [6.31, 7.08, 0.27], "O21": [2.12, 9.78, 5.33], "O22": [1.03, 10.95, 2.12], "O24": [9.28, 8.07, 2.52], "O27": [4.89, 7.95, 1.17], "O28": [2.73, 1.66, 1.62], "O29": [9.34, 2.31, 8.17], "O34": [1.12, 1.01, 6.76], "O36": [2.57, 5.94, 4.42], "O37": [10.27, -0.08, 8.77], "O39": [8.25, 1.21, 3.93], "O40": [7.26, 4.56, 10.01], "O42": [3.95, 0.66, 9.22], "O43": [7.22, 6.29, 2.11], "O44": [5.42, 9.24, 5.84], "O45": [0.42, 2.26, 9.39], "O48": [4.66, 5.06, 8.42], "O49": [11.13, 4.16, 7.08], "O51": [2.03, 1.06, -0.9], "O53": [5.85, 2.34, 10.2], "O54": [11.1, 1.32, 4.03], "O56": [7.39, 0.16, 1.08], "O57": [3.46, 7.8, 7.03], "O58": [9.46, 10.11, 0.56], "O60": [8.57, 6.87, 0.14], "O62": [2.87, 0.72, 4.15], "O64": [3.79, 4.43, 6.03], "O65": [10.49, 8.48, 9.77], "O67": [2.79, 6.79, 10.98], "O68": [2.14, 9.28, 11.26], "O69": [0.79, 8.46, 0.98], "O71": [3.69, 10.62, 1.65], "O72": [-0.08, 6.18, 9.08], "O73": [5.92, 7.32, 7.54], "O74": [5.81, 0.18, 3.88], "O76": [10.78, 9.73, 3.88], "O80": [2.26, 5.37, 8.13], "O81": [9.33, 6.31, 4.77], "O83": [3.67, 2.95, -0.49], "O84": [7.01, 8.98, -0.26], "O85": [7.96, 8.9, 5.08], "O87": [-0.71, 9.03, 6.8], "O89": [2.58, 8.11, 2.91], "O90": [1.24, 3.4, 0.35], "Si92": [2.33, 2.26, 0.14], "Si93": [10.41, 5.65, 3.8], "Si98": [8.74, 6.75, 1.76], "Si99": [3.45, 4.31, 7.6], "Si103": [10.18, 1.45, 9.26], "Si106": [2.63, 0.37, 2.56], "Si107": [0.66, 5.69, 7.72], "Ag109": [3.98, 10.52, 4.55]}}, {"charge": "+1", "unpaired_electrons": 0, "carriers": "on or beside the defect", "lowest_of_the_charges_tried_at_fermi_levels": "above 1.11 eV and below 4.49 eV", "formation_energy_in_r2scan_ev": -1.55, "correction_included_in_hse06_ev": 0.43, "bonds_of_the_added_Ag": "O at 2.34, O at 2.38, O at 2.43, O at 2.50 Å", "unpaired_electrons_tried_in_either_method": [0, 2], "starts": {"HSE06": 1, "r²SCAN": 13}, "largest_force_ev_per_angstrom": 0.037, "relaxed_positions_of_atoms_that_moved_over_0.15_angstrom": {"Hf3": [9.82, 8.24, 4.86], "O21": [1.83, 9.75, 5.37], "O24": [9.32, 8.08, 2.44], "O28": [2.5, 1.8, 1.74], "O44": [5.51, 9.18, 5.87], "O51": [2.01, 0.92, -0.74], "O54": [11.19, 1.2, 3.76], "O57": [3.43, 7.83, 6.96], "O58": [9.52, 10.11, 0.53], "O62": [2.74, 0.97, 4.31], "O76": [10.69, 9.76, 3.85], "O81": [9.27, 6.3, 4.74], "O85": [8.02, 8.87, 5.08], "O87": [-0.76, 8.96, 6.85], "O90": [1.15, 3.4, 0.25], "Si92": [2.24, 2.23, 0.18], "Ag109": [4.02, 10.63, 4.79]}}, {"charge": "0", "unpaired_electrons": 1, "carriers": "on or beside the defect", "formation_energy_in_r2scan_ev": 2.26, "bonds_of_the_added_Ag": "O at 2.43, Hf at 3.17 Å", "atoms_with_most_spin": [{"atom": "Ag109", "spin": 0.51}], "unpaired_electrons_tried_in_either_method": [1], "starts": {"HSE06": 1, "r²SCAN": 18}, "largest_force_ev_per_angstrom": 0.045, "relaxed_positions_of_atoms_that_moved_over_0.15_angstrom": {"Hf1": [1.98, 1.2, 8.22], "O34": [0.78, 1.03, 6.69], "O45": [0.58, 1.86, 9.44], "Ag109": [3.99, 11.39, 5.7]}}, {"charge": "−1", "unpaired_electrons": 0, "carriers": "on or beside the defect", "lowest_of_the_charges_tried_at_fermi_levels": "above 4.49 eV", "formation_energy_in_r2scan_ev": 5.71, "correction_included_in_hse06_ev": -0.13, "bonds_of_the_added_Ag": "Hf at 2.99, Hf at 3.01 Å", "unpaired_electrons_tried_in_either_method": [0], "starts": {"HSE06": 1, "r²SCAN": 21}, "largest_force_ev_per_angstrom": 0.025, "relaxed_positions_of_atoms_that_moved_over_0.15_angstrom": {"Hf1": [1.98, 1.14, 8.13], "Hf11": [1.65, 8.81, 6.99], "O21": [0.8, 9.37, 5.31], "O29": [9.58, 2.3, 8.2], "O34": [0.68, 1.06, 6.67], "O45": [0.62, 1.82, 9.41], "O49": [11.25, 4.15, 7.01], "O50": [0.8, 6.92, 6.68], "O51": [2.0, 0.71, -0.34], "O55": [1.69, -0.86, 8.76], "O57": [3.49, 7.81, 6.92], "O62": [2.7, 0.94, 4.36], "O87": [-0.95, 8.77, 7.08], "Ag109": [3.56, 10.81, 5.82]}}]}